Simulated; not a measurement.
{"formula": "ScPd5", "space_group": "Cmmm", "property": "Bader charges", "method": {"name": "r²SCAN, with Bader's analysis of the density", "program": "our DFT code", "known_error": "In our tests on over 100 crystals, our DFT code's and VASP's mean charges of an element differed by 0.01 e in the median, and by about 0.3 e at most, in perchlorates, where our DFT code's match a calculation with all the electrons."}, "notes": ["Sites are numbered by element in the order of the structure's list, and are given only where an element's atoms differ by 0.05 e or more.", "A Bader charge is not an oxidation state: in a salt it's usually smaller, and in an alloy it also counts how the atoms share the space.", "Our own script averages the atoms' charges, and gives any maximum of the density on a bond between two like atoms of a non-metal or metalloid to those atoms.", "Electrons between the atoms, as in an electride, count as an atom's unless the density has a maximum there."], "values": {"mean_charges_e": {"Sc": 1.67, "Pd": -0.33}, "charges_of_unlike_sites_e": {"Pd1": -0.48, "Pd2": -0.3, "Pd3": -0.29}, "mean_basin_volumes_Å3": {"Sc": 9.7, "Pd": 16.6}}, "structure": {"cell": {"a": 3.932, "b": 11.884, "c": 3.962}, "sites": [["Sc", "2a", 0, 0, 0], ["Pd", "2c", 0.5, 0, 0.5], ["Pd", "4i", 0, 0.3344, 0], ["Pd", "4j", 0, 0.1673, 0.5]], "relaxed_in": "r²SCAN", "starting_structure": "a calculated one from the Open Quantum Materials Database"}, "ground_state": {"method": "r²SCAN", "program": "our DFT code", "energy_above_hull_meV_per_atom": 0, "magnetic_order": "none"}, "run_times": {"this_property": ["Our DFT code, r²SCAN single point with Bader charges (6 atoms, 972 k-points): 29 s on 4 vCPUs (AMD EPYC)."]}}